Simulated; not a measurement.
{"formula": "Y4Ag2In5", "space_group": "P2/m", "property": "plasma frequency and Fermi velocity", "method": {"name": "r²SCAN", "program": "The DFT code and BoltzTraP2 26.3.1", "known_error": "In our tests on 28 metals, its plasma frequencies missed the measured ones by 13% in the median and were mostly too high, most of all in the magnets Fe and FeSn, at 1.7 and 2.6 times the measured."}, "notes": ["BoltzTraP2 interpolated the bands from 11900 irreducible k-points. The sums over the Fermi surface are at 300 K, without spin–orbit coupling. The plasma frequency is Drude's, unscreened. All electrons are taken to have one mean free path λ, which isn't calculated. Correlations that make electrons heavier are left out."], "values": {"plasma_frequency_eV": 3.89, "rms_fermi_velocity_1e5_m_per_s": 4.66, "resistivity_times_mean_free_path_1e-16_ohm_m2": 16.2, "lowest_plasma_frequency_eV": 3.13, "highest_plasma_frequency_eV": 4.69, "resistivity_times_mean_free_path_along_best_axis_1e-16_ohm_m2": 11.9, "resistivity_times_mean_free_path_along_worst_axis_1e-16_ohm_m2": 22.9}, "structure": {"cell": {"a": 7.716, "b": 3.593, "c": 9.947, "beta": 94.7}, "sites": [["Y", "2m", 0.2417, 0, 0.5606], ["Y", "2m", 0.3247, 0, 0.1226], ["Ag", "2n", 0.4344, 0.5, 0.3655], ["In", "1b", 0, 0.5, 0], ["In", "2n", 0.0568, 0.5, 0.3071], ["In", "2n", 0.3198, 0.5, 0.841]], "relaxed_in": "r²SCAN", "starting_structure": "a calculated one from the Alexandria database"}, "ground_state": {"method": "r²SCAN", "program": "dft", "energy_above_hull_meV_per_atom": 71, "magnetic_order": "none"}, "notes_on_the_results": {"notes": ["The plasma frequency is 4.69 eV along b, 3.70 at 17° from [10−1] and 3.13 at 2° from [101], with a root mean square of 3.89. On their own k-mesh, these sums have 0.67 states per eV and atom at the Fermi level.", "The resistivity times λ is 11.9 × 10⁻¹⁶ Ω m² along b, 17.3 at 19° from [10−1] and 22.9 at 5° from [101], with a harmonic mean of 16.2."]}, "run_times": {"this_property": ["r²SCAN single point with band energies, 19 runs (11 atoms, 160 k-points): from 14 s (bands at 320 k-points) to 77 s (bands at 1,700 k-points) on 16 vCPUs, summing to 12 min.", "BoltzTraP2, band interpolation and Boltzmann transport, 4 runs (11 atoms, 7 bands): from 4 s (80 irreducible k-points) to 18 s (1,540 irreducible k-points) on 4 vCPUs (AMD EPYC), summing to 35 s.", "BoltzTraP2, band interpolation and Boltzmann transport, 2 runs (11 atoms, 7 bands): 45 s (4,239 irreducible k-points) and 7.2 min (11,900 irreducible k-points) on 32 vCPUs.", "Together these used 7.5 vCPU-hours."]}}